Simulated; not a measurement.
{"formula": "CdTe", "space_group": "F-43m", "property": "the band gap in the modified Becke–Johnson potential, a semilocal stand-in for a hybrid", "method": {"name": "the mBJ potential, starting from the crystal as relaxed in r²SCAN+rVV10", "program": "VASP 6.6.1", "run_in": "mBJ", "in_general": "Tran and Blaha's potential (2009) is made for gaps. It is self-consistent on the ground state's structure and magnetic order, without spin–orbit coupling. In our tests against measured gaps, it erred by 0.2 eV without bias for 29 common s–p semiconductors, where r²SCAN was 0.55 too low. mBJ averaged 0.7 too low for wide-gap insulators, 0.4 for empty d shells and 1.3 for copper(I). Open d shells can be far off. VASP gives the potential and its levels, and our own scripts find the band edges.", "caveats": ["The authors of mBJ fitted its two parameters to the measured band gaps of 23 solids, and this crystal may have been among them."]}, "structure": {"cell": {"a": 6.52}, "sites": [["Cd", "4a", 0, 0, 0], ["Te", "4c", 0.25, 0.25, 0.25]], "relaxed_in": "r²SCAN+rVV10", "starting_structure": "a measured one from the Crystallography Open Database"}, "values": {"band_gap_in_mBJ_in_eV": 1.77, "excess_of_the_least_direct_gap_over_the_band_gap_in_mBJ_in_eV": 0}, "notes_on_the_results": {"notes": ["Band gap in mBJ, by VASP, on the structure that r²SCAN+rVV10 gave: 1.77 eV, direct, at Γ.", "The potential's strength c, which follows from the cell's mean of |∇ρ|/ρ, is 1.24. Becke and Johnson's own potential has c = 1.", "Band gap in r²SCAN+rVV10 itself, by our DFT code in the ground state: 1.17 eV, direct, at Γ."]}, "run_times": {"this_calculation": ["VASP, mBJ ground state and band-edge search (2 atoms, 5×5×5 k-mesh): 36 s on 16 vCPUs (Intel Xeon)."]}}